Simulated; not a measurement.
{"formula": "Mg2Zr2Pt3", "space_group": "R3m", "property": "relaxed structure and formation energy", "method": {"name": "r²SCAN", "program": "our DFT code", "known_error": "On alloys and other crystals with few anions or none in our tests, it missed measured formation enthalpies by 0.05 eV per atom and volumes by 1.5% on average. Its competing phases and elements may have used any of our builds. Put on one zero, their energies agreed within 0.13 meV per atom in nine of ten, but about one magnetic run in fifty ended in another state."}, "notes": ["A learned potential took the relaxation's first steps, and DFT finished it. No distortion of lower symmetry was looked for, except any that an order of spins or orbitals brings, so the crystal may be unstable against one.", "The values with spin–orbit coupling rest on a further run, with no atom moved. All the others leave it out. In our tests on six compounds, our DFT code and VASP differed by 0.01 eV per atom on average in the coupling's effect on the formation energy.", "The hull is built from a list of measured and predicted phases of these elements, in the same method. Most of those were relaxed by a learned potential and then loosely by DFT, which in a few left the potential's cell as it was.", "In our tests the cohesive energies of 22 transition metals missed by 0.4 eV per atom on average, and a compound carries its elements' errors in proportion.", "The states at the Fermi level are averaged over about 0.1 eV.", "A label such as Mg1 counts that element's sites, in the structure's order.", "The formation energy is relative to hcp Mg, ω-Zr (lower in r²SCAN than its usual form) and fcc Pt.", "Our list of phases has no other structure of this formula, so none was compared."], "structure": {"cell": {"a": 4.541, "c": 22.16}, "sites": [["Mg", "3a", 0, 0, 0], ["Mg", "3a", 0, 0, 0.4957], ["Zr", "3a", 0, 0, 0.2445], ["Zr", "3a", 0, 0, 0.7502], ["Pt", "3a", 0, 0, 0.3718], ["Pt", "3a", 0, 0, 0.6233], ["Pt", "3a", 0, 0, 0.8726]], "relaxed_in": "r²SCAN", "before_relaxation": {"source": "a calculated one from the Open Quantum Materials Database", "space_group": "R3m", "cell": {"a": 4.55, "c": 22.168}, "sites": [["Mg", "3a", 0, 0, 0], ["Mg", "3a", 0, 0, 0.4943], ["Zr", "3a", 0, 0, 0.2432], ["Zr", "3a", 0, 0, 0.7495], ["Pt", "3a", 0, 0, 0.3706], ["Pt", "3a", 0, 0, 0.6223], ["Pt", "3a", 0, 0, 0.8719]]}}, "values": {"formation_energy_eV_per_atom": -0.964, "energy_above_hull_meV_per_atom": 42, "cohesive_energy_eV_per_atom": 5.51, "band_gap_eV": 0.0, "states_at_fermi_level_per_eV_per_atom": 0.12, "unenhanced_sommerfeld_coefficient_mJ_per_K2_per_mol_of_atoms": 0.29, "density_g_per_cm3": 10.28, "volume_Å3_per_atom": 18.84, "magnetic_order": "none", "formation_energy_with_spin_orbit_eV_per_atom": -0.951, "band_gap_with_spin_orbit_eV": 0.0, "states_at_fermi_level_with_spin_orbit_per_eV_per_atom": 0.19, "dimensions_of_bonding": 3, "is_polar": true, "nearest_neighbours_Å": {"Zr–Pt": 2.71, "Mg–Pt": 2.75}, "neighbours": {"Mg1": "7 Pt (3 at 2.76, 3 at 2.79 and 1 at 2.82 Å) and 6 Zr (3 at 3.21 and 3 at 3.28 Å)", "Mg2": "5 Pt (1 at 2.75, 3 at 2.79 and 1 at 2.83 Å) and 6 Zr (3 at 3.15 and 3 at 3.19 Å)", "Zr1": "7 Pt (3 at 2.76, 3 at 2.81 and 1 at 2.82 Å) and 6 Mg (3 at 3.19 and 3 at 3.28 Å)", "Zr2": "5 Pt (1 at 2.71 and 4 at 2.81 Å) and 6 Mg (3 at 3.15 and 3 at 3.21 Å)", "Pt1": "4 Mg (1 at 2.75 and 3 at 2.76 Å), 4 Zr (3 at 2.81 and 1 at 2.82 Å) and 3 Pt at 3.19 Å", "Pt2": "4 Mg (3 at 2.79 and 1 at 2.83 Å), 4 Zr at 2.81 Å and 6 Pt (3 at 3.19 and 3 at 3.22 Å)", "Pt3": "4 Zr (1 at 2.71 and 3 at 2.76 Å), 4 Mg (3 at 2.79 and 1 at 2.82 Å) and 3 Pt at 3.22 Å"}, "lowest_mixture_of_other_formulas": [{"formula": "ZrPt", "space_group": "Cmcm", "share_of_atoms": 0.571, "formation_energy_eV_per_atom": -1.207, "structure_is_from": "the Materials Project"}, {"formula": "Mg2Pt", "space_group": "I4/mcm", "share_of_atoms": 0.429, "formation_energy_eV_per_atom": -0.739, "structure_is_from": "the Materials Project"}], "energy_above_that_mixture_meV_per_atom": 42}, "repeats": [{"of": "relaxation and ground state", "report": ["VASP relaxed Mg₂Zr₂Pt₃ again in r²SCAN, from our DFT code's structure but with its own starting spins, with VASP's own PAW files and energies of the elements. Our DFT code's values are in brackets.", "It has space group R3m, with a = 4.539 Å (4.541 Å), c = 22.140 Å (22.160 Å), and no atom shifted by more than 0.001 Å within the cell.", "Formation energy: −0.972 eV per atom (−0.964).", "Volume: 18.81 Å³ per atom (18.84).", "Gap: 0.00 eV (0.00)."], "run_times": {"this_calculation": ["The learned potential PET-OMat, finite-difference Hessian to precondition DFT's relaxation, 2 runs (7 atoms): 8 to 10 s each on 4 vCPUs (AMD EPYC)."]}}], "notes_on_the_results": {"notes": ["No lower state came from starting with parallel spins.", "It has no gap, as the valence and conduction bands overlap, by at least 0.34 eV.", "With spin–orbit coupling it has no gap, as the valence and conduction bands overlap by at least 0.41 eV. Without it there is none, as they overlap by at least 0.34 eV. The two overlaps come from different k-points, so a change in them needn't all be the coupling's."]}, "run_times": {"relaxation_and_ground_state": ["The learned potential PET-MAD, first guess at the structure, which DFT may not use (7 atoms): 15 s on 4 vCPUs (Intel Xeon).", "Our DFT code, r²SCAN single point, 5 runs (7 atoms): from 7 s (64 k-points, spin-polarised) to 18 s (864 k-points) on 4 vCPUs (AMD EPYC), summing to 61 s.", "Our DFT code, r²SCAN relaxation (7 atoms, 256 k-points, 5 steps): 20 s on 4 vCPUs (AMD EPYC).", "Our DFT code, r²SCAN single point with band energies, 3 runs (7 atoms, 392 k-points): from 14 s (bands at 11 k-points) to 29 s (bands at 180 k-points) on 4 vCPUs (AMD EPYC), summing to 58 s.", "Our DFT code, r²SCAN single point with band energies (7 atoms, 392 k-points, bands at 663 k-points): 17 s on 16 vCPUs (AMD EPYC).", "Our DFT code, r²SCAN single point with density of states (7 atoms, 196 k-points, 1,568-point k-mesh for the density of states): 18 s on 4 vCPUs (AMD EPYC).", "Our DFT code, r²SCAN+SOC single point with density of states (7 atoms, 196 k-points, 1,568-point k-mesh for the density of states): 22 s on 16 vCPUs (AMD EPYC).", "Our DFT code, r²SCAN+SOC single point with band energies (7 atoms, 196 k-points, bands at 11 k-points): 11 s on 16 vCPUs (AMD EPYC).", "Together these used 25 vCPU-minutes."]}}